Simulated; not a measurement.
{"formula": "Sc4CBiSb", "space_group": "Cmcm", "property": "Mössbauer parameters", "of": {"nucleus": "121Sb"}, "method": {"name": "r²SCAN", "program": "dft", "known_error": "In our tests its isomer shifts missed 16 measured ones by 0.5 mm/s on average, and its quadrupole couplings missed 83 measured ones of various elements, three of them Sb's, by 10% in the median."}, "notes": ["The parameters are for atoms at rest. Velocities are for the γ ray of 37.13 keV. The coupling is eQVzz, for the ground level's tabulated quadrupole moment Q of −543 mb (Stone, IAEA, INDC(NDS)-0833, 2021).", "The hyperfine field rests on the calculated magnetic order, leaves out its orbital and dipolar parts, and isn't given as a value. At Sb in Pd₂MnSb it was 15% too large (Phys. Rev. C 13, OSTI 7362589).", "The isomer shift is against InSb, from the density at the nucleus by a straight line that is fitted to the measured shifts of 16 sites. In our tests that line put InSb itself at +0.47 mm/s, and not at zero. How well it ranks similar crystals hasn't been tested.", "Spin–orbit coupling is left out, which can move the gradients at and beside Bi and Sb. In our tests it moved some heavy elements' by next to nothing, and Bi's in Bi₂Se₃ by over half.", "The gradients are those of the magnetic state, whose order, uneven filling of the orbitals or slight distortion can give a site a gradient or an asymmetry that the structure's symmetry forbids."], "caution": "The crystal's structure or ground state is in some doubt; see the notes after the results.", "structure": {"cell": {"a": 6.325, "b": 14.975, "c": 6.326}, "sites": [["Sc", "4c", 0, 0.0966, 0.25], ["Sc", "4c", 0, 0.4001, 0.25], ["Sc", "8d", 0.25, 0.25, 0], ["C", "4c", 0, 0.2489, 0.25], ["Bi", "4c", 0, 0.6023, 0.25], ["Sb", "4c", 0, 0.8938, 0.25]], "relaxed_in": "r²SCAN", "starting_structure": "a calculated one from the Alexandria database"}, "values": {"sites": {"Sb": {"isomer_shift_mm_per_s": 1.73, "quadrupole_coupling_mm_per_s": 2.27, "Vzz_1e21_V_per_m2": -5.18, "asymmetry": 0.07, "Vzz_axis": "along b (towards a neighbouring Sc)", "contact_hyperfine_field_T": null}}}, "ground_state": {"method": "r²SCAN", "program": "dft", "energy_above_hull_meV_per_atom": 2, "magnetic_order": "ferromagnetic", "kind_of_order_is_decided_in_this_method": false}, "notes_on_the_results": {"notes": ["At Sb the calculation gives a contact hyperfine field of −7.1 T, counted as positive along the crystal's net spin moment.", "By Löwdin's projections, Sb's valence shell holds 1.60 s and 4.12 p electrons, of which the p orbital along the axis of Vzz holds 1.40 electrons, and the two across it 1.36 each on average. These counts move charge from anions to cations, so they compare only between sites with like neighbours, and to about 0.03 electron. In our tests an imbalance of under 0.2 electron followed the gradient poorly. In a few test crystals an s electron was worth about −19 mm/s of shift, and a p electron +1.", "The remaining notes are on the crystal's structure and ground state.", "The magnetic order is undecided, since the lowest states are too close to rank with confidence. DFT often gives a metal weak moments that the real one lacks, so this one's may not be real."]}, "run_times": {"this_property": ["r²SCAN single point with electric field gradients, 2 runs (14 atoms, spin-polarised): 41 s (288 k-points) and 82 s (600 k-points) on 16 vCPUs.", "r²SCAN single point (14 atoms, 288 k-points, spin-polarised): 48 s on 16 vCPUs (AMD EPYC).", "Together these used 46 vCPU-minutes."]}}